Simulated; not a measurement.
{"formula": "Nd4Si2O7Se3", "space_group": "I4_1/amd", "property": "electric field gradients and quadrupole couplings", "method": {"name": "r²SCAN", "program": "our DFT code", "known_error": "In our tests on 74 crystals, 83 quadrupole couplings of various elements lay typically 10% from the measured ones, and within 25% four times in five, though small ones can be far off."}, "notes": ["The gradients are for atoms at rest. Vzz is the tensor's principal value of largest size. A coupling is the size of eQVzz/h, for the isotope's tabulated quadrupole moment Q (Stone, IAEA, INDC(NDS)-0833, 2021). A site's number counts its element's sites in the structure's order.", "Any hyperfine field from the 4f moments of Nd is left out.", "The remaining notes are on the crystal's structure and ground state.", "Nd is calculated as trivalent, with its 4f electrons held in the core, so their moment and levels are left out. Its PAW file is pslibrary's, regenerated with an added f projector that was set by agreement with VASP.", "The gap in r²SCAN is usually too narrow, but the 4f levels that are left out, above all Pr's and Tb's, can really lie inside a wide gap, and make the real one narrower still."], "caution": "Some of these results are doubtful; see the notes after them.", "values": {"sites": {"Nd1": {"Vzz_1e21_V_per_m2": null}, "Nd2": {"Vzz_1e21_V_per_m2": null}, "Si": {"Vzz_1e21_V_per_m2": -2.76, "asymmetry": 0.93}, "O1": {"Vzz_1e21_V_per_m2": 8.06, "asymmetry": 0.15, "Vzz_axis": "at right angles to c", "isotope": "17O", "quadrupole_coupling_size_MHz": 4.99, "highest_NQR_line_MHz": 1.49}, "O2": {"Vzz_1e21_V_per_m2": 4.18, "asymmetry": 0.43, "Vzz_axis": "towards a neighbouring Si", "isotope": "17O", "quadrupole_coupling_size_MHz": 2.59, "highest_NQR_line_MHz": 0.75}, "O3": {"Vzz_1e21_V_per_m2": 4.36, "asymmetry": 0.33, "Vzz_axis": "towards a neighbouring Si", "isotope": "17O", "quadrupole_coupling_size_MHz": 2.7, "highest_NQR_line_MHz": 0.792}, "Se1": {"Vzz_1e21_V_per_m2": -11.1, "asymmetry": 0.0}, "Se2": {"Vzz_1e21_V_per_m2": -8.7, "asymmetry": 0.0}, "Se3": {"Vzz_1e21_V_per_m2": 8.34, "asymmetry": 0.3}}}, "structure": {"origin_choice": 2, "cell": {"a": 12.124, "c": 14.471}, "sites": [["Nd", "16g", 0.1723, 0.4223, 0.875], ["Nd", "16h", 0, 0.0098, 0.334], ["Si", "16h", 0, 0.1258, 0.0938], ["O", "8e", 0, 0.25, 0.1393], ["O", "16h", 0, 0.0242, 0.1695], ["O", "32i", 0.1177, 0.1093, 0.0412], ["Se", "4a", 0, 0.75, 0.125], ["Se", "4b", 0, 0.25, 0.375], ["Se", "16f", 0.3535, 0, 0]], "relaxed_in": "r²SCAN", "starting_structure": "a calculated one from the Materials Project"}, "ground_state": {"method": "r²SCAN", "program": "our DFT code", "energy_above_hull_meV_per_atom": 0, "magnetic_order_without_4f_moments": "none"}, "notes_on_the_results": {"notes": ["In 10²¹ V/m², Vzz comes out as −5.78 (asymmetry 0.98) at Nd1 and −12.5 (asymmetry 0.01) at Nd2. That isn't given as a value, since the 4f electrons are frozen as a round shell, which leaves out their own gradient.", "By Löwdin's projections, O1's p orbital along the axis of Vzz holds 1.59 electrons, and the two across it 1.79 each on average; O2's p orbital along the axis of Vzz holds 1.63 electrons, and the two across it 1.73 each on average; O3's p orbital along the axis of Vzz holds 1.63 electrons, and the two across it 1.74 each on average. These counts move charge from anions to cations, so they compare only between sites with like neighbours, and to about 0.03 electron. In our tests such counts followed large changes of a gradient, but not always those of about 10%.", "Where the asymmetry is near 1, Vzz's sign and axis say little."]}, "run_times": {"this_property": ["Our DFT code, r²SCAN single point with electric field gradients (64 atoms, 45 k-points): 39 s on 16 vCPUs (Intel Xeon).", "Our DFT code, r²SCAN single point (64 atoms, 45 k-points): 81 s on 16 vCPUs (Intel Xeon).", "Together these used 32 vCPU-minutes."]}}